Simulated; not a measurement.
{"formula": "Al2CTe", "space_group": "I-42d", "property": "dielectric response", "method": {"name": "r²SCAN perturbation theory, at 0 K", "program": "dft", "known_error": "In our tests against measurements, in r²SCAN, electronic permittivities of main-group and closed-shell compounds were typically 4% too high (65 crystals), and static ones under 20 were 4% off (85, mostly measured at room temperature)."}, "notes": ["In our tests on crystals that have gaps under 1.5 eV and no Pb or Bi, the electronic permittivity was up to 40% off.", "The indices and the reflectance, at normal incidence, hold well below the gap and above the vibrations, and the polarisability is by Clausius and Mossotti's relation. A single permittivity is a mean over directions, and the single index and the reflectance follow from the mean electronic permittivity. The principal indices are listed lowest first, and the birefringence is their spread.", "Tensors have x along a and y in the plane of a and b, and a Born tensor is that of the atom at its site's listed position, with a row for each direction of the field.", "The listed frequencies are harmonic, at Γ and transverse, with each degenerate set given once. Stability away from Γ wasn't calculated.", "The static permittivity is for a cell that keeps its shape, so it leaves out any part from a piezoelectric strain.", "The values leave out spin–orbit coupling.", "The remaining notes are on the crystal's structure and ground state.", "With spin–orbit coupling a gap in r²SCAN is usually too narrow, so it needn't be nearer the real one than the gap without."], "caution": "Some of these results are doubtful; see the notes after them.", "values": {"static_permittivity": 12.8, "electronic_permittivity": 8.37, "ionic_permittivity": 4.38, "refractive_index": 2.89, "principal_refractive_indices": [2.8, 2.939, 2.939], "birefringence": 0.139, "reflectance_below_the_gap": 0.237, "electronic_polarisability_Å3_per_formula_unit": 12.7, "static_permittivity_tensor": [[13.9, 0, 0], [0, 13.9, 0], [0, 0, 10.5]], "electronic_permittivity_tensor": [[8.64, 0, 0], [0, 8.64, 0], [0, 0, 7.84]], "born_charges_e": [{"site": "Al", "mean": 2.62, "tensor": [[3.13, 0, 0], [0, 2.51, -0.12], [0, -0.01, 2.23]]}, {"site": "C", "mean": -3.33, "tensor": [[-3.41, -0.23, 0], [0.23, -3.41, 0], [0, 0, -3.18]]}, {"site": "Te", "mean": -1.91, "tensor": [[-2.23, 0, 0], [0, -2.23, 0], [0, 0, -1.28]]}], "infrared_active_frequencies_cm-1": [120, 184, 214, 225, 291, 323, 582, 662, 713], "permittivity_that_each_adds": [0.01, 0.13, 0.57, 0.53, 0.98, 0.29, 0.51, 0.9, 0.46], "other_optical_frequencies_cm-1": [132, 300, 316, 344, 469, 652], "highest_polar_longitudinal_frequency_cm-1": 775}, "structure": {"cell": {"a": 5.453, "c": 10.042}, "sites": [["Al", "8d", 0.1352, 0.25, 0.125], ["C", "4a", 0, 0, 0], ["Te", "4b", 0, 0, 0.5]], "relaxed_in": "r²SCAN", "starting_structure": "a calculated one from the Alexandria database"}, "ground_state": {"method": "r²SCAN", "program": "dft", "energy_above_hull_meV_per_atom": 103, "magnetic_order": "none"}, "notes_on_the_results": {"notes": ["The k-mesh may be coarse for the vibrations. It wasn't refined further, since a small error in their forces would change the static permittivity by under 4%.", "The least direct gap is only 1.08 eV in r²SCAN, whose gaps are usually too narrow, so the electronic permittivity and the figures that follow from it may be too large. In our tests r²SCAN's ε∞ was 7% above measurement in GaAs, but 29% in Cu₂O, whose band edge has d states.", "Of the 4.38 that the ions add to the mean permittivity, 0.98 comes from the vibration at 291 cm⁻¹ (kinetic energy 86% Al and 12% C), 0.90 from that at 662 cm⁻¹ (75% C and 25% Al) and 0.57 from that at 214 cm⁻¹ (58% Al, 29% Te and 13% C). The lowest vibration that adds 0.1 or more is at 184 cm⁻¹ (53% Al, 33% Te and 15% C), and adds 0.13. The polar vibrations' mean frequency, weighted by what each adds and taken over inverse squares, is 310 cm⁻¹.", "The lowest optical vibration's kinetic energy is 83% Te and 17% Al, and the highest one's 75% C and 25% Al.", "The remaining notes are on the crystal's structure and ground state.", "Without spin–orbit coupling, a narrow gap in r²SCAN of a compound of Sb, Te, Hg or Tl can be too wide as well as too narrow."]}, "run_times": {"this_property": ["r²SCAN DFPT Γ-point phonons, permittivity and Born charges with their ground state (8 atoms, 147 k-points, 8×8×8 k-mesh for the density and further k-points of its own for the field's response): 32 s on 16 vCPUs (AMD EPYC)."]}}